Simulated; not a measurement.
{"formula": "La3Ag6In5", "space_group": "Immm", "property": "optical response and colour of a metal", "method": {"name": "r²SCAN", "program": "dft", "known_error": "In our tests on 21 metals, its reflectance near 633 nm missed the measured one by 4 percentage points in the median, but by 19 to 28 in copper, TiN and AuAl₂, and in an earlier test by 38 in VN."}, "notes": ["The spectrum is that of independent particles, without local fields or spin–orbit coupling. The free electrons' damping isn't calculated, but taken as 0.1 eV. The transitions between bands are smeared by 0.1 eV, and their lifetimes, which would smooth peaks and dips, are left out.", "A reflectance is a flat surface's at normal incidence, and the colour is that of its mirror reflection in daylight. They and ε are means over polarisations. The film is free-standing and has that mean ε, and the sunlight is AM1.5G. The sphere is far smaller than the wavelength, and a value for a range is a mean over photon energy.", "r²SCAN puts the filled d bands of Ag too high, so any transitions from them begin too low, in a true metal by some tenths of an eV. r²SCAN misplaces the f levels of La, so the transitions from or to them are unreliable.", "The lowest plasmon is taken as the first energy at which ε₁ rises through zero with an ε₂ under 2, or under 5 if that zero is sharp. The strongest peak of energy loss can lie far higher. Over 8 eV ε₁ often grazes zero, so the plasmon can be many eV wide, and another zero could have counted. Its energy hasn't been tested against measurement."], "values": {"unscreened_plasma_energy_of_free_electrons_eV": 3.34, "least_unscreened_plasma_energy_over_polarisations_eV": 3.08, "polarisation_of_plasmon_and_onset": "along a", "lowest_plasmon_eV": 10.96, "interband_onset_eV": null, "reflectance_percent": {"450 nm": 52, "550 nm": 57, "633 nm": 55, "650 nm": 55}, "permittivity_at_633_nm": {"ε1": -2.4, "ε2": 18}, "interband_ε2": {"0.5 eV": 61, "0.75 eV": 46, "1 eV": 34, "1.25 eV": 26, "1.5 eV": 24, "2 eV": 18, "3 eV": 8.7, "5 eV": 7.0}, "plasmonic_quality_−ε1/ε2_at_633_nm": 0.13, "colour_CIELAB": {"L*": 80, "a*": -2, "b*": 5, "C*": 5}, "sunlight_absorbed_by_an_opaque_piece_percent": 41, "daylight_through_a_10_nm_film_percent": 27, "width_of_hyperbolic_range_eV": 0.0, "absorption_of_a_small_sphere_in_water_um2_per_um3": {"400 to 700 nm": 21, "700 to 1350 nm": 5.7}, "mean_interband_ε2_from_800_to_2500_nm": 36}, "structure": {"cell": {"a": 4.873, "b": 9.567, "c": 14.293}, "sites": [["La", "2a", 0, 0, 0], ["La", "4i", 0, 0, 0.2999], ["Ag", "4h", 0, 0.1744, 0.5], ["Ag", "8l", 0, 0.2841, 0.1379], ["In", "2d", 0.5, 0, 0.5], ["In", "8l", 0, 0.3536, 0.3423]], "relaxed_in": "r²SCAN", "starting_structure": "a guess, made by putting other elements into another crystal's structure, and relaxing or resizing it with learned potentials"}, "ground_state": {"method": "r²SCAN", "program": "dft", "energy_above_hull_meV_per_atom": 1, "magnetic_order": "none"}, "notes_on_the_results": {"notes": ["The free electrons' plasma energy is 3.34 eV (3.7 along a, 3.1 along b and 3.2 along c). The plasmon is given for light polarised along a, where the crystal conducts best. That polarisation's ε₁ first rises through zero at 3.04 eV, but with an ε₂ of 7.8 that is too damped to count as a plasmon. The lowest zero that is sharp, or has little loss, is the plasmon at 10.96 eV.", "For light polarised along a, the ε₂ of the transitions between bands is already over 1 at 0.3 eV, the lowest energy that is looked at, so no onset is given. A clear window, in which it stays under 1 just above the plasmon, is looked for only where the plasmon lies under 5 eV.", "At 633 nm, depending on the polarisation, it reflects 51% along a, 54% along b and 59% along c, a contrast of 9 points by the unrounded values.", "The absorption of a small sphere of it in water has no strong, clear peak between 0.5 and 5 eV, but rises to 74 μm² per μm³ by 5 eV. The sphere's plasmon needs ε₁ near −3.5 and a small ε₂.", "From 3.05 eV to 4.16 eV, ε₁ is negative for one polarisation and positive for another, and that is the widest of several such stretches. But to count as hyperbolic it has to be larger in size than ε₂ in both, and no such range is 0.05 eV wide. Within that stretch it comes nearest at 3.76 eV, where ε is 2.8 + 9.6i along a, −3.0 + 8.4i along b and −0.85 + 8.2i along c."]}, "run_times": {"this_property": ["r²SCAN single point with independent-particle optics (14 atoms, 189 k-points, 237 bands, k·p interpolation between the k-points): 4.9 min on 4 vCPUs (AMD EPYC)."]}}